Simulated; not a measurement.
{"formula": "VCo2Cu", "space_group": "Fm-3m", "property": "orbital make-up of the electronic states", "method": {"name": "r²SCAN, with Löwdin's projections of the states", "program": "our DFT code", "known_error": "In our tests on 61 crystals, our DFT code and VASP agreed within 0.05 eV on a centre and 1 point on a share nine times in ten, but another choice of orbitals often changes a share by 10 to 60% of itself, and typically moves a centre by 0.1 eV, or by 0.3 for an early metal's d and 0.7 for a metal's p."}, "notes": ["Our DFT code projects the states on free atoms' orbitals, made orthogonal by Löwdin's method, and our own script averages over energy, so counts and shares are approximate.", "A shell's centre is the mean energy of the middle 80% of its filled states, over all its element's atoms, and its marks are the means around their 10% and 90% points. Its count includes its share of the bonds, so a formally empty shell has one too.", "Energies are from the Fermi level, and states are counted down to −12 eV, or −17 for V 3d. A shell may have gaps between its marks, so its centre is a mean and needn't be a level. Weight in a distant band can pull a mark far out, and the centre too.", "Densities of states are of both spins, and are converged to about 5%, except beside narrow peaks and in dips. Those at the Fermi level are averaged over about 0.1 eV, so beside a steep edge they take in its tail.", "The rest of the states lies in shells that aren't named, such as most elements' outer s, or in no orbital, as between the atoms. Most metals' empty p shells aren't projected on, so their neighbours' counts and shares take in part of that weight.", "The remaining notes are on the crystal's structure and ground state.", "r²SCAN puts the magnetic metals Cr, Fe and Co too low in energy beside many of their compounds, so one that has been made can seem unstable, most of all where that element is among its competing phases.", "r²SCAN can give a metal moments that are too large, or that the real one lacks, and can choose the wrong order."], "caution": "The crystal's structure or ground state is in some doubt; see the notes after the results.", "values": {"filled_shells": {"V 3d": {"electrons_per_atom": 4.0, "centre_eV": -2.17, "lower_mark_eV": -4.7, "upper_mark_eV": -0.6}, "Co 3d": {"electrons_per_atom": 7.8, "centre_eV": -2.44, "lower_mark_eV": -4.4, "upper_mark_eV": -0.8}, "Cu 3d": {"electrons_per_atom": 9.7, "centre_eV": -3.23, "lower_mark_eV": -4.5, "upper_mark_eV": -1.3}}, "states_at_the_fermi_level_per_eV_per_atom": 0.57, "mean_states_per_eV_per_atom_in_ranges_from_the_fermi_level": {"−1.5 to 0 eV": 1.41, "−0.3 to 0 eV": 0.49, "0 to 0.3 eV": 0.44, "0 to 1.5 eV": 0.93}, "shares_at_the_fermi_level_percent": {"Co 3d": 51, "V 3d": 25, "Cu 3d": 10, "the rest": 15}, "states_at_the_fermi_level_per_eV_per_atom_of_its_element": {"V 3d": 0.56, "Co 3d": 0.57, "Cu 3d": 0.23}}, "structure": {"cell": {"a": 5.671}, "sites": [["V", "4a", 0, 0, 0], ["Co", "8c", 0.25, 0.25, 0.25], ["Cu", "4b", 0.5, 0.5, 0.5]], "relaxed_in": "r²SCAN", "starting_structure": "a calculated one from the Alexandria database"}, "ground_state": {"method": "r²SCAN", "program": "our DFT code", "energy_above_hull_meV_per_atom": 60, "magnetic_order": "antiferromagnetic"}, "notes_on_the_results": {"notes": ["Within 1.5 eV of the Fermi level the density of states, per eV and atom and averaged over about 0.1 eV, is highest (2.54) at +1.45 eV. Within 1.5 eV of the Fermi level it is lowest (0.36) at +0.35 eV.", "The remaining notes are on the crystal's structure and ground state.", "In its magnetic order, a distortion strains the crystal by up to 2.6%, which is averaged out in the structure that is given."]}, "run_times": {"this_property": ["Our DFT code, r²SCAN single point with density of states (8 atoms, 567 k-points, 3,072-point k-mesh for the density of states, spin-polarised): 34 s on 16 vCPUs (AMD EPYC)."]}}